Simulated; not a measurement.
{"series": "O₂ molecules in amorphous In–Ga–Zn oxides with Ga:Zn = 2:1", "what_changes": "In's share of the cations, and the rate of cooling where the members' names differ in it", "about": "These values are gathered from the members' own records, and the series may have further members that aren't given here. A pair of members is compared in the methods that have both. The methods disagree on it if two put it in opposite orders, each by more than any stated margin, and it's otherwise too close to tell if one is within that margin. Signs are counted likewise. A percentage is null where the mean size is within the margin. Agreement between methods doesn't show that they're right.", "quantities": [{"quantity": "the mean over sites of the barrier of the lowest hop found at charge 0 (O₂ moves to another place), in eV", "methods_and_checks": ["Plane-wave PAW DFT in our DFT code, in periodic amorphous cells of about 72 metal atoms that a learned potential quenched and r²SCAN relaxed. r²SCAN found the structures, and the hybrids are single points there. DD-PBE0 has 1/ε∞ of exact exchange, and HISS is a double range-separated hybrid. Each site is an O that was chosen beside its cell's widest void. \"HSE06, relaxed\" is no single point, but has each structure converged again in HSE06. At each charge DFT relaxed starting structures about the site. Where a first round of those gave a form of the wanted sort, with an even number of electrons, a learned potential proposed more. The lowest form of that sort was taken, which needn't be the lowest in the cell. Where hops were searched, it then settled, step by step, into any lower minimum that it reaches with its charge kept, either over less than 0.2 eV or, if that minimum is no hop away, by a way no higher than its lowest hop. The film wasn't annealed about it. The two added O stay bonded: as a molecule at 0, a superoxide at −1 and a peroxide at −2. Unlike other even forms, the molecule was relaxed with spin, as a triplet, and has to keep at least 1.4 of its spin of 2 on its own atoms. Two separate added O may lie lower, and so may the charge −4, as two oxide ions. The first starts lay within about 3.5 Å of the chosen O, and were followed wherever they relaxed to. No dispersion correction was added, which would lower a molecule's energy in the film. Its turning and rattling are treated as harmonic vibrations, which is crude in a wide void. A hop moves the defect by over 1.5 Å, or changes which anions are bonded to each other. It keeps its charge all the way, and in r²SCAN has a barrier back of at least 0.15 eV. Ways on which the charge leaves for a band weren't aimed at, and don't count. A hop may only cross the void that it's in, and leaving that can take several times as much, so the lowest doesn't show how mobile it is. It starts beside its cell's widest void, so the barriers to leaving that are probably higher than those between narrower places. Only the triplet's moves to other voids were aimed at, and at most sites only to those in which the molecule has at least 1.6 of its spin. That shuts out narrow voids, and any where it shares its spin with the film's O. A way counts if it keeps 1.4 at every minimum, though it may have less at a saddle. Splitting, or bonding to the film's O as a singlet, may be easier. A hop's barrier is r²SCAN's highest saddle over the start, with no zero-point energy or correction for images. Where it has several, those within 0.1 eV of that one were tested too, and some lower ones, as where its prefactor is large. Its rate adds the waiting time over any of them that lengthens the wait by a quarter or more in some method. An untested one may still be the slowest. A rate is along that one way, and counts no time in any minimum but the start. A hop's end may fall further. A single hop may be undone, so these aren't the activation energies of diffusion. A hop is a site's lowest of its sort in r²SCAN, even where the defect would sooner ionise. A site has no value where none of that sort was converged, and may have none where its search suggests a lower one, so those that have one needn't be typical. Nor has it one in a method in which the hop is shallow, with a filled level at its start or a counted saddle over the conduction edge or within 0.3 eV of it. Of a site's hops that end with the same sort of bonds among anions, only the lowest counts, and none does where a lower way was left unjoined. Two sites that lead to one form and hop count once. The methods share their sites, so they can agree on a difference that is only the sites' scatter. At 14 sites of seven such defects in two compositions, r²SCAN's search was repeated with about twice the starts and paths. Two, of F and Cl in an O's place, found lower starts and hadn't ended. Of the others' 14 lowest barriers, eight stayed within 0.05 eV, and six fell, by 3 to 23%, so a lower hop is often missed. Converged again in cells four times as large, in r²SCAN at the lower cutoff, 13 barriers moved by 0.06 eV (root mean square; 4% of their mean), and one of them by about 20%. Another, which moves 26 atoms, didn't converge there. At the same structures, 94 r²SCAN barriers, none of them O₂'s, differed in VASP by 0.05 eV (root mean square; 4% of their mean), and the oxide ion's by 9%. Against the RPA at the same structures, 131 barriers of F, Cl, N₂ and the oxide ion differed by 8% in r²SCAN, 4% in HSE06, 5% in DD-PBE0 and 14% in HISS (root mean squares, over their mean of 1.3 eV). These defects' prefactors weren't tested, and nor was the harmonic approximation. We know of no measured barrier or rate that is surely this defect's, so these values are unchecked."], "members": [{"member": "In:Ga:Zn = 0:2:1, cooled at 10 K/ps", "note": "Over 8 of 8 sites, with a standard error of about 0.31. At 8 of them, in some method and with electrons at the conduction edge, the defect may sooner change its charge.", "r²SCAN": 1.37, "HSE06": 1.46, "DD-PBE0": 1.47, "HISS": 1.51}, {"member": "In:Ga:Zn = 1:2:1, cooled at 10 K/ps", "note": "Over 7 of 8 sites, with a standard error of about 0.34. At 7 of them, in some method and with electrons at the conduction edge, the defect may sooner change its charge.", "r²SCAN": 1.92, "HSE06": 2.05, "DD-PBE0": 2.06, "HISS": 2.13, "HSE06, relaxed": 2.04}, {"member": "In:Ga:Zn = 3:2:1, cooled at 10 K/ps", "note": "Over 6 of 8 sites, with a standard error of about 0.13. Those that have it needn't be typical. At 6 of them, in some method and with electrons at the conduction edge, the defect may sooner change its charge.", "r²SCAN": 1.82, "HSE06": 1.93, "DD-PBE0": 1.93, "HISS": 1.98, "HSE06, relaxed": 1.91}], "agreement": {"margin": 0.49, "all methods": {"on_each_member's_sign": {"agree": 3, "disagree": 0}, "on_each_pair's_order": {"agree": 1, "disagree": 0, "too_close_to_tell": 2}}, "HSE06 against r²SCAN": {"on_each_member's_sign": {"agree": 3, "disagree": 0}, "on_each_pair's_order": {"agree": 1, "disagree": 0, "too_close_to_tell": 2}, "mean_difference": 0.11, "mean_absolute_difference_as_percent_of_the_mean_size": 6.5, "mean_absolute_difference_in_changes_between_members_as_percent_of_their_mean_size": null}, "DD-PBE0 against r²SCAN": {"on_each_member's_sign": {"agree": 3, "disagree": 0}, "on_each_pair's_order": {"agree": 1, "disagree": 0, "too_close_to_tell": 2}, "mean_difference": 0.117, "mean_absolute_difference_as_percent_of_the_mean_size": 6.8, "mean_absolute_difference_in_changes_between_members_as_percent_of_their_mean_size": null}, "HISS against r²SCAN": {"on_each_member's_sign": {"agree": 3, "disagree": 0}, "on_each_pair's_order": {"agree": 1, "disagree": 0, "too_close_to_tell": 2}, "mean_difference": 0.17, "mean_absolute_difference_as_percent_of_the_mean_size": 10.0, "mean_absolute_difference_in_changes_between_members_as_percent_of_their_mean_size": null}, "HSE06, relaxed against r²SCAN": {"on_each_member's_sign": {"agree": 2, "disagree": 0}, "on_each_pair's_order": {"agree": 0, "disagree": 0, "too_close_to_tell": 1}, "mean_difference": 0.105, "mean_absolute_difference_as_percent_of_the_mean_size": 5.6, "mean_absolute_difference_in_changes_between_members_as_percent_of_their_mean_size": null}}}, {"quantity": "the mean over sites of log10 of the rate per second of the lowest hop found at charge 0 (O₂ moves to another place), at 400 °C", "methods_and_checks": ["Plane-wave PAW DFT in our DFT code, in periodic amorphous cells of about 72 metal atoms that a learned potential quenched and r²SCAN relaxed. r²SCAN found the structures, and the hybrids are single points there. DD-PBE0 has 1/ε∞ of exact exchange, and HISS is a double range-separated hybrid. Each site is an O that was chosen beside its cell's widest void. \"HSE06, relaxed\" is no single point, but has each structure converged again in HSE06. At each charge DFT relaxed starting structures about the site. Where a first round of those gave a form of the wanted sort, with an even number of electrons, a learned potential proposed more. The lowest form of that sort was taken, which needn't be the lowest in the cell. Where hops were searched, it then settled, step by step, into any lower minimum that it reaches with its charge kept, either over less than 0.2 eV or, if that minimum is no hop away, by a way no higher than its lowest hop. The film wasn't annealed about it. The two added O stay bonded: as a molecule at 0, a superoxide at −1 and a peroxide at −2. Unlike other even forms, the molecule was relaxed with spin, as a triplet, and has to keep at least 1.4 of its spin of 2 on its own atoms. Two separate added O may lie lower, and so may the charge −4, as two oxide ions. The first starts lay within about 3.5 Å of the chosen O, and were followed wherever they relaxed to. No dispersion correction was added, which would lower a molecule's energy in the film. Its turning and rattling are treated as harmonic vibrations, which is crude in a wide void. A hop moves the defect by over 1.5 Å, or changes which anions are bonded to each other. It keeps its charge all the way, and in r²SCAN has a barrier back of at least 0.15 eV. Ways on which the charge leaves for a band weren't aimed at, and don't count. A hop may only cross the void that it's in, and leaving that can take several times as much, so the lowest doesn't show how mobile it is. It starts beside its cell's widest void, so the barriers to leaving that are probably higher than those between narrower places. Only the triplet's moves to other voids were aimed at, and at most sites only to those in which the molecule has at least 1.6 of its spin. That shuts out narrow voids, and any where it shares its spin with the film's O. A way counts if it keeps 1.4 at every minimum, though it may have less at a saddle. Splitting, or bonding to the film's O as a singlet, may be easier. A hop's barrier is r²SCAN's highest saddle over the start, with no zero-point energy or correction for images. Where it has several, those within 0.1 eV of that one were tested too, and some lower ones, as where its prefactor is large. Its rate adds the waiting time over any of them that lengthens the wait by a quarter or more in some method. An untested one may still be the slowest. A rate is along that one way, and counts no time in any minimum but the start. A hop's end may fall further. A single hop may be undone, so these aren't the activation energies of diffusion. A hop is a site's lowest of its sort in r²SCAN, even where the defect would sooner ionise. A site has no value where none of that sort was converged, and may have none where its search suggests a lower one, so those that have one needn't be typical. Nor has it one in a method in which the hop is shallow, with a filled level at its start or a counted saddle over the conduction edge or within 0.3 eV of it. Of a site's hops that end with the same sort of bonds among anions, only the lowest counts, and none does where a lower way was left unjoined. Rates are from harmonic transition-state theory with quantum modes and no thermal expansion, times Skodje and Truhlar's tunnelling factor for a parabolic barrier. A prefactor is one saddle's rate divided by exp(−barrier/kT), so it includes the zero-point energy, which the barrier leaves out. Every method's rate has r²SCAN's prefactor, in which any other mode within 15 cm⁻¹ of zero counts as 15. Two sites that lead to one form and hop count once. The methods share their sites, so they can agree on a difference that is only the sites' scatter. At 14 sites of seven such defects in two compositions, r²SCAN's search was repeated with about twice the starts and paths. Two, of F and Cl in an O's place, found lower starts and hadn't ended. Of the others' 14 lowest barriers, eight stayed within 0.05 eV, and six fell, by 3 to 23%, so a lower hop is often missed. Converged again in cells four times as large, in r²SCAN at the lower cutoff, 13 barriers moved by 0.06 eV (root mean square; 4% of their mean), and one of them by about 20%. Another, which moves 26 atoms, didn't converge there. At the same structures, 94 r²SCAN barriers, none of them O₂'s, differed in VASP by 0.05 eV (root mean square; 4% of their mean), and the oxide ion's by 9%. Against the RPA at the same structures, 131 barriers of F, Cl, N₂ and the oxide ion differed by 8% in r²SCAN, 4% in HSE06, 5% in DD-PBE0 and 14% in HISS (root mean squares, over their mean of 1.3 eV). These defects' prefactors weren't tested, and nor was the harmonic approximation. We know of no measured barrier or rate that is surely this defect's, so these values are unchecked."], "members": [{"member": "In:Ga:Zn = 0:2:1, cooled at 10 K/ps", "note": "Over 7 of 8 sites, with a standard error of about 2.24. At 7 of them, in some method and with electrons at the conduction edge, the defect may sooner change its charge.", "r²SCAN": 2.7, "HSE06": 2.1, "DD-PBE0": 2.1, "HISS": 1.7}, {"member": "In:Ga:Zn = 1:2:1, cooled at 10 K/ps", "note": "Over 6 of 8 sites, with a standard error of about 2.36. Those that have it needn't be typical. At 6 of them, in some method and with electrons at the conduction edge, the defect may sooner change its charge.", "r²SCAN": -0.3, "HSE06": -1.2, "DD-PBE0": -1.2, "HISS": -1.7, "HSE06, relaxed": -1.1}, {"member": "In:Ga:Zn = 3:2:1, cooled at 10 K/ps", "note": "Over 6 of 8 sites, with a standard error of about 0.96. Those that have it needn't be typical. At 6 of them, in some method and with electrons at the conduction edge, the defect may sooner change its charge.", "r²SCAN": -1.6, "HSE06": -2.4, "DD-PBE0": -2.4, "HISS": -2.8, "HSE06, relaxed": -2.3}], "agreement": {"margin": 3.34, "all methods": {"on_each_member's_sign": {"agree": 0, "disagree": 0, "too_close_to_tell": 3}, "on_each_pair's_order": {"agree": 1, "disagree": 0, "too_close_to_tell": 2}}, "HSE06 against r²SCAN": {"on_each_member's_sign": {"agree": 0, "disagree": 0, "too_close_to_tell": 3}, "on_each_pair's_order": {"agree": 1, "disagree": 0, "too_close_to_tell": 2}, "mean_difference": -0.767, "mean_absolute_difference_as_percent_of_the_mean_size": null, "mean_absolute_difference_in_changes_between_members_as_percent_of_their_mean_size": null}, "DD-PBE0 against r²SCAN": {"on_each_member's_sign": {"agree": 0, "disagree": 0, "too_close_to_tell": 3}, "on_each_pair's_order": {"agree": 1, "disagree": 0, "too_close_to_tell": 2}, "mean_difference": -0.767, "mean_absolute_difference_as_percent_of_the_mean_size": null, "mean_absolute_difference_in_changes_between_members_as_percent_of_their_mean_size": null}, "HISS against r²SCAN": {"on_each_member's_sign": {"agree": 0, "disagree": 0, "too_close_to_tell": 3}, "on_each_pair's_order": {"agree": 1, "disagree": 0, "too_close_to_tell": 2}, "mean_difference": -1.2, "mean_absolute_difference_as_percent_of_the_mean_size": null, "mean_absolute_difference_in_changes_between_members_as_percent_of_their_mean_size": null}, "HSE06, relaxed against r²SCAN": {"on_each_member's_sign": {"agree": 0, "disagree": 0, "too_close_to_tell": 2}, "on_each_pair's_order": {"agree": 0, "disagree": 0, "too_close_to_tell": 1}, "mean_difference": -0.75, "mean_absolute_difference_as_percent_of_the_mean_size": null, "mean_absolute_difference_in_changes_between_members_as_percent_of_their_mean_size": null}}}, {"quantity": "the mean over sites of the level (0/−2) from the conduction edge, in eV", "methods_and_checks": ["Plane-wave PAW DFT in our DFT code, in periodic amorphous cells of about 72 metal atoms that a learned potential quenched and r²SCAN relaxed. r²SCAN found the structures, and the hybrids are single points there. DD-PBE0 has 1/ε∞ of exact exchange, and HISS is a double range-separated hybrid. Each site is an O that was chosen beside its cell's widest void. \"HSE06, relaxed\" is no single point, but has each structure converged again in HSE06. At each charge DFT relaxed starting structures about the site. Where a first round of those gave a form of the wanted sort, with an even number of electrons, a learned potential proposed more. The lowest form of that sort was taken, which needn't be the lowest in the cell. Where hops were searched, it then settled, step by step, into any lower minimum that it reaches with its charge kept, either over less than 0.2 eV or, if that minimum is no hop away, by a way no higher than its lowest hop. The film wasn't annealed about it. The two added O stay bonded: as a molecule at 0, a superoxide at −1 and a peroxide at −2. Unlike other even forms, the molecule was relaxed with spin, as a triplet, and has to keep at least 1.4 of its spin of 2 on its own atoms. Two separate added O may lie lower, and so may the charge −4, as two oxide ions. The first starts lay within about 3.5 Å of the chosen O, and were followed wherever they relaxed to. No dispersion correction was added, which would lower a molecule's energy in the film. Its turning and rattling are treated as harmonic vibrations, which is crude in a wide void. A formation energy has the Fermi level at the same method's conduction edge, counts O from ½O₂ at rest, and has Kumagai and Oba's correction for a charge's images. A level (q/q′) is the Fermi level at which those charges' lowest forms tie. Unless they say otherwise, levels are counted from the same method's conduction edge in the perfect cell, with its atoms at rest, so a positive one is in the band. The valence edge is that cell's highest filled level, and a level under it means that the holes would rather be in the band. Two charges' forms may lie at different places, and what is calculated from both then includes the energy of that move. A site that has no such form, as one that traps nothing, has no value. Two sites that lead to one form count once. The methods share their sites, so they can agree on a difference that is only the sites' scatter. At 30 sites of ten such defects in three compositions, r²SCAN's search was repeated with up to twice the starts and other random shakes. Of their 55 forms, 51 kept their energy within 0.05 eV. The other four differed by 0.3 to 0.5 eV (20 to 35% of r²SCAN's mean gap), two each way, so a search can miss a lower form. In cells four times as large, relaxed again in r²SCAN at the lower cutoff and with no new search, 55 formation energies moved by 0.13 eV, and 39 levels by 0.12 (root mean squares; both about 9% of that gap). Those of charged added O, of two holes and of two trapped electrons moved by up to 0.5. At the same structures, 16 r²SCAN levels differed in VASP by 0.04 eV, and 47 formation energies by 0.08 (root mean squares; 3 and 6% of that gap). From each method's conduction edge, 27 two-electron levels of added O, and of N, F or Cl in an O's place, lay on average 0.60 eV higher in r²SCAN than in the RPA with G₀W₀'s edge, and 0.42 higher in HSE06 (20 and 14% of G₀W₀'s gap). DD-PBE0's and HISS's differed from the RPA's by 2 and 4% of it (root mean squares). No energy or level of this defect in an amorphous film was compared with a measurement, so those and their trends with composition are unchecked. We found no sound measured energy of a peroxide of In, Ga or Zn. In crystals, the enthalpies of making Li₂O₂, SrO₂ and BaO₂ from their metals' oxides and O₂ were compared with measured ones, at 298 K and with r²SCAN's harmonic modes. HSE06's were too high by 0.29 eV for each added O (a root mean square; 49% of their size), which misses our bar of 0.2 eV, DD-PBE0's by 49%, HISS's by 41% and r²SCAN's by 27%. HSE06's changes between metals were off by 17% of the measured changes, within our bar of 50%. HSE06's gap of amorphous InGaZnO₄ is 21% under measured ones, and DD-PBE0's and HISS's are 8 to 9% over."], "members": [{"member": "In:Ga:Zn = 0:2:1, cooled at 10 K/ps", "note": "Over 8 of 8 sites, with a standard error of about 0.11. Hops were searched at 8 sites, which lets a form settle lower.", "r²SCAN": -0.67, "HSE06": -0.93, "DD-PBE0": -1.48, "HISS": -1.34, "HSE06, relaxed": -0.95}, {"member": "In:Ga:Zn = 1:2:1, cooled at 10 K/ps", "note": "Over 8 of 8 sites, with a standard error of about 0.07. Hops were searched at 8 sites, which lets a form settle lower.", "r²SCAN": -0.45, "HSE06": -0.66, "DD-PBE0": -1.1, "HISS": -1.09, "HSE06, relaxed": -0.69}, {"member": "In:Ga:Zn = 3:2:1, cooled at 10 K/ps", "note": "Over 7 of 8 sites, with a standard error of about 0.09. Hops were searched at 8 sites, which lets a form settle lower.", "r²SCAN": -0.27, "HSE06": -0.45, "DD-PBE0": -0.83, "HISS": -0.91, "HSE06, relaxed": -0.5}], "agreement": {"margin": 0.16, "all methods": {"on_each_member's_sign": {"agree": 3, "disagree": 0}, "on_each_pair's_order": {"agree": 3, "disagree": 0}}, "HSE06 against r²SCAN": {"on_each_member's_sign": {"agree": 3, "disagree": 0}, "on_each_pair's_order": {"agree": 3, "disagree": 0}, "mean_difference": -0.217, "mean_absolute_difference_as_percent_of_the_mean_size": 46.8, "mean_absolute_difference_in_changes_between_members_as_percent_of_their_mean_size": 20.0}, "DD-PBE0 against r²SCAN": {"on_each_member's_sign": {"agree": 3, "disagree": 0}, "on_each_pair's_order": {"agree": 3, "disagree": 0}, "mean_difference": -0.673, "mean_absolute_difference_as_percent_of_the_mean_size": 145.3, "mean_absolute_difference_in_changes_between_members_as_percent_of_their_mean_size": 62.5}, "HISS against r²SCAN": {"on_each_member's_sign": {"agree": 3, "disagree": 0}, "on_each_pair's_order": {"agree": 3, "disagree": 0}, "mean_difference": -0.65, "mean_absolute_difference_as_percent_of_the_mean_size": 140.3, "mean_absolute_difference_in_changes_between_members_as_percent_of_their_mean_size": 7.5}, "HSE06, relaxed against r²SCAN": {"on_each_member's_sign": {"agree": 3, "disagree": 0}, "on_each_pair's_order": {"agree": 3, "disagree": 0}, "mean_difference": -0.25, "mean_absolute_difference_as_percent_of_the_mean_size": 54.0, "mean_absolute_difference_in_changes_between_members_as_percent_of_their_mean_size": 12.5}}}, {"quantity": "the mean over sites of the level (0/−1) from the conduction edge, in eV", "methods_and_checks": ["Plane-wave PAW DFT in our DFT code, in periodic amorphous cells of about 72 metal atoms that a learned potential quenched and r²SCAN relaxed. r²SCAN found the structures, and the hybrids are single points there. DD-PBE0 has 1/ε∞ of exact exchange, and HISS is a double range-separated hybrid. Each site is an O that was chosen beside its cell's widest void. \"HSE06, relaxed\" is no single point, but has each structure converged again in HSE06. At each charge DFT relaxed starting structures about the site. Where a first round of those gave a form of the wanted sort, with an even number of electrons, a learned potential proposed more. The lowest form of that sort was taken, which needn't be the lowest in the cell. Where hops were searched, it then settled, step by step, into any lower minimum that it reaches with its charge kept, either over less than 0.2 eV or, if that minimum is no hop away, by a way no higher than its lowest hop. The film wasn't annealed about it. The two added O stay bonded: as a molecule at 0, a superoxide at −1 and a peroxide at −2. Unlike other even forms, the molecule was relaxed with spin, as a triplet, and has to keep at least 1.4 of its spin of 2 on its own atoms. Two separate added O may lie lower, and so may the charge −4, as two oxide ions. The first starts lay within about 3.5 Å of the chosen O, and were followed wherever they relaxed to. No dispersion correction was added, which would lower a molecule's energy in the film. Its turning and rattling are treated as harmonic vibrations, which is crude in a wide void. A formation energy has the Fermi level at the same method's conduction edge, counts O from ½O₂ at rest, and has Kumagai and Oba's correction for a charge's images. A level (q/q′) is the Fermi level at which those charges' lowest forms tie. Unless they say otherwise, levels are counted from the same method's conduction edge in the perfect cell, with its atoms at rest, so a positive one is in the band. The valence edge is that cell's highest filled level, and a level under it means that the holes would rather be in the band. Two charges' forms may lie at different places, and what is calculated from both then includes the energy of that move. A site that has no such form, as one that traps nothing, has no value. Two sites that lead to one form count once. The methods share their sites, so they can agree on a difference that is only the sites' scatter. At 30 sites of ten such defects in three compositions, r²SCAN's search was repeated with up to twice the starts and other random shakes. Of their 55 forms, 51 kept their energy within 0.05 eV. The other four differed by 0.3 to 0.5 eV (20 to 35% of r²SCAN's mean gap), two each way, so a search can miss a lower form. In cells four times as large, relaxed again in r²SCAN at the lower cutoff and with no new search, 55 formation energies moved by 0.13 eV, and 39 levels by 0.12 (root mean squares; both about 9% of that gap). Those of charged added O, of two holes and of two trapped electrons moved by up to 0.5. At the same structures, 16 r²SCAN levels differed in VASP by 0.04 eV, and 47 formation energies by 0.08 (root mean squares; 3 and 6% of that gap). From each method's conduction edge, 27 two-electron levels of added O, and of N, F or Cl in an O's place, lay on average 0.60 eV higher in r²SCAN than in the RPA with G₀W₀'s edge, and 0.42 higher in HSE06 (20 and 14% of G₀W₀'s gap). DD-PBE0's and HISS's differed from the RPA's by 2 and 4% of it (root mean squares). No energy or level of this defect in an amorphous film was compared with a measurement, so those and their trends with composition are unchecked. We found no sound measured energy of a peroxide of In, Ga or Zn. In crystals, the enthalpies of making Li₂O₂, SrO₂ and BaO₂ from their metals' oxides and O₂ were compared with measured ones, at 298 K and with r²SCAN's harmonic modes. HSE06's were too high by 0.29 eV for each added O (a root mean square; 49% of their size), which misses our bar of 0.2 eV, DD-PBE0's by 49%, HISS's by 41% and r²SCAN's by 27%. HSE06's changes between metals were off by 17% of the measured changes, within our bar of 50%. HSE06's gap of amorphous InGaZnO₄ is 21% under measured ones, and DD-PBE0's and HISS's are 8 to 9% over."], "members": [{"member": "In:Ga:Zn = 0:2:1, cooled at 10 K/ps", "note": "Over 8 of 8 sites, with a standard error of about 0.16. Hops were searched at 8 sites, which lets a form settle lower.", "r²SCAN": -0.72, "HSE06": -1.0, "DD-PBE0": -1.55, "HISS": -1.42, "HSE06, relaxed": -1.01}, {"member": "In:Ga:Zn = 1:2:1, cooled at 10 K/ps", "note": "Over 8 of 8 sites, with a standard error of about 0.10. Hops were searched at 8 sites, which lets a form settle lower.", "r²SCAN": -0.61, "HSE06": -0.84, "DD-PBE0": -1.29, "HISS": -1.26, "HSE06, relaxed": -0.87}, {"member": "In:Ga:Zn = 3:2:1, cooled at 10 K/ps", "note": "Over 7 of 8 sites, with a standard error of about 0.15. Hops were searched at 8 sites, which lets a form settle lower.", "r²SCAN": -0.37, "HSE06": -0.59, "DD-PBE0": -0.96, "HISS": -1.08, "HSE06, relaxed": -0.64}], "agreement": {"margin": 0.23, "all methods": {"on_each_member's_sign": {"agree": 3, "disagree": 0}, "on_each_pair's_order": {"agree": 1, "disagree": 0, "too_close_to_tell": 2}}, "HSE06 against r²SCAN": {"on_each_member's_sign": {"agree": 3, "disagree": 0}, "on_each_pair's_order": {"agree": 2, "disagree": 0, "too_close_to_tell": 1}, "mean_difference": -0.243, "mean_absolute_difference_as_percent_of_the_mean_size": 42.9, "mean_absolute_difference_in_changes_between_members_as_percent_of_their_mean_size": 17.1}, "DD-PBE0 against r²SCAN": {"on_each_member's_sign": {"agree": 3, "disagree": 0}, "on_each_pair's_order": {"agree": 2, "disagree": 0, "too_close_to_tell": 1}, "mean_difference": -0.7, "mean_absolute_difference_as_percent_of_the_mean_size": 123.5, "mean_absolute_difference_in_changes_between_members_as_percent_of_their_mean_size": 68.6}, "HISS against r²SCAN": {"on_each_member's_sign": {"agree": 3, "disagree": 0}, "on_each_pair's_order": {"agree": 1, "disagree": 0, "too_close_to_tell": 2}, "mean_difference": -0.687, "mean_absolute_difference_as_percent_of_the_mean_size": 121.2, "mean_absolute_difference_in_changes_between_members_as_percent_of_their_mean_size": 17.1}, "HSE06, relaxed against r²SCAN": {"on_each_member's_sign": {"agree": 3, "disagree": 0}, "on_each_pair's_order": {"agree": 1, "disagree": 0, "too_close_to_tell": 2}, "mean_difference": -0.273, "mean_absolute_difference_as_percent_of_the_mean_size": 48.2, "mean_absolute_difference_in_changes_between_members_as_percent_of_their_mean_size": 8.6}}}, {"quantity": "the mean over sites of the level (−1/−2) from the conduction edge, in eV", "methods_and_checks": ["Plane-wave PAW DFT in our DFT code, in periodic amorphous cells of about 72 metal atoms that a learned potential quenched and r²SCAN relaxed. r²SCAN found the structures, and the hybrids are single points there. DD-PBE0 has 1/ε∞ of exact exchange, and HISS is a double range-separated hybrid. Each site is an O that was chosen beside its cell's widest void. \"HSE06, relaxed\" is no single point, but has each structure converged again in HSE06. At each charge DFT relaxed starting structures about the site. Where a first round of those gave a form of the wanted sort, with an even number of electrons, a learned potential proposed more. The lowest form of that sort was taken, which needn't be the lowest in the cell. Where hops were searched, it then settled, step by step, into any lower minimum that it reaches with its charge kept, either over less than 0.2 eV or, if that minimum is no hop away, by a way no higher than its lowest hop. The film wasn't annealed about it. The two added O stay bonded: as a molecule at 0, a superoxide at −1 and a peroxide at −2. Unlike other even forms, the molecule was relaxed with spin, as a triplet, and has to keep at least 1.4 of its spin of 2 on its own atoms. Two separate added O may lie lower, and so may the charge −4, as two oxide ions. The first starts lay within about 3.5 Å of the chosen O, and were followed wherever they relaxed to. No dispersion correction was added, which would lower a molecule's energy in the film. Its turning and rattling are treated as harmonic vibrations, which is crude in a wide void. A formation energy has the Fermi level at the same method's conduction edge, counts O from ½O₂ at rest, and has Kumagai and Oba's correction for a charge's images. A level (q/q′) is the Fermi level at which those charges' lowest forms tie. Unless they say otherwise, levels are counted from the same method's conduction edge in the perfect cell, with its atoms at rest, so a positive one is in the band. The valence edge is that cell's highest filled level, and a level under it means that the holes would rather be in the band. Two charges' forms may lie at different places, and what is calculated from both then includes the energy of that move. A site that has no such form, as one that traps nothing, has no value. Two sites that lead to one form count once. The methods share their sites, so they can agree on a difference that is only the sites' scatter. At 30 sites of ten such defects in three compositions, r²SCAN's search was repeated with up to twice the starts and other random shakes. Of their 55 forms, 51 kept their energy within 0.05 eV. The other four differed by 0.3 to 0.5 eV (20 to 35% of r²SCAN's mean gap), two each way, so a search can miss a lower form. In cells four times as large, relaxed again in r²SCAN at the lower cutoff and with no new search, 55 formation energies moved by 0.13 eV, and 39 levels by 0.12 (root mean squares; both about 9% of that gap). Those of charged added O, of two holes and of two trapped electrons moved by up to 0.5. At the same structures, 16 r²SCAN levels differed in VASP by 0.04 eV, and 47 formation energies by 0.08 (root mean squares; 3 and 6% of that gap). From each method's conduction edge, 27 two-electron levels of added O, and of N, F or Cl in an O's place, lay on average 0.60 eV higher in r²SCAN than in the RPA with G₀W₀'s edge, and 0.42 higher in HSE06 (20 and 14% of G₀W₀'s gap). DD-PBE0's and HISS's differed from the RPA's by 2 and 4% of it (root mean squares). No energy or level of this defect in an amorphous film was compared with a measurement, so those and their trends with composition are unchecked. We found no sound measured energy of a peroxide of In, Ga or Zn. In crystals, the enthalpies of making Li₂O₂, SrO₂ and BaO₂ from their metals' oxides and O₂ were compared with measured ones, at 298 K and with r²SCAN's harmonic modes. HSE06's were too high by 0.29 eV for each added O (a root mean square; 49% of their size), which misses our bar of 0.2 eV, DD-PBE0's by 49%, HISS's by 41% and r²SCAN's by 27%. HSE06's changes between metals were off by 17% of the measured changes, within our bar of 50%. HSE06's gap of amorphous InGaZnO₄ is 21% under measured ones, and DD-PBE0's and HISS's are 8 to 9% over."], "members": [{"member": "In:Ga:Zn = 0:2:1, cooled at 10 K/ps", "note": "Over 8 of 8 sites, with a standard error of about 0.12. Hops were searched at 8 sites, which lets a form settle lower.", "r²SCAN": -0.63, "HSE06": -0.85, "DD-PBE0": -1.41, "HISS": -1.26, "HSE06, relaxed": -0.88}, {"member": "In:Ga:Zn = 1:2:1, cooled at 10 K/ps", "note": "Over 8 of 8 sites, with a standard error of about 0.09. Hops were searched at 8 sites, which lets a form settle lower.", "r²SCAN": -0.29, "HSE06": -0.47, "DD-PBE0": -0.92, "HISS": -0.92, "HSE06, relaxed": -0.51}, {"member": "In:Ga:Zn = 3:2:1, cooled at 10 K/ps", "note": "Over 8 of 8 sites, with a standard error of about 0.08. Hops were searched at 8 sites, which lets a form settle lower.", "r²SCAN": -0.18, "HSE06": -0.34, "DD-PBE0": -0.7, "HISS": -0.77, "HSE06, relaxed": -0.38}], "agreement": {"margin": 0.17, "all methods": {"on_each_member's_sign": {"agree": 3, "disagree": 0}, "on_each_pair's_order": {"agree": 2, "disagree": 0, "too_close_to_tell": 1}}, "HSE06 against r²SCAN": {"on_each_member's_sign": {"agree": 3, "disagree": 0}, "on_each_pair's_order": {"agree": 2, "disagree": 0, "too_close_to_tell": 1}, "mean_difference": -0.187, "mean_absolute_difference_as_percent_of_the_mean_size": 50.9, "mean_absolute_difference_in_changes_between_members_as_percent_of_their_mean_size": 13.3}, "DD-PBE0 against r²SCAN": {"on_each_member's_sign": {"agree": 3, "disagree": 0}, "on_each_pair's_order": {"agree": 2, "disagree": 0, "too_close_to_tell": 1}, "mean_difference": -0.643, "mean_absolute_difference_as_percent_of_the_mean_size": 175.5, "mean_absolute_difference_in_changes_between_members_as_percent_of_their_mean_size": 57.8}, "HISS against r²SCAN": {"on_each_member's_sign": {"agree": 3, "disagree": 0}, "on_each_pair's_order": {"agree": 2, "disagree": 0, "too_close_to_tell": 1}, "mean_difference": -0.617, "mean_absolute_difference_as_percent_of_the_mean_size": 168.2, "mean_absolute_difference_in_changes_between_members_as_percent_of_their_mean_size": 8.9}, "HSE06, relaxed against r²SCAN": {"on_each_member's_sign": {"agree": 3, "disagree": 0}, "on_each_pair's_order": {"agree": 2, "disagree": 0, "too_close_to_tell": 1}, "mean_difference": -0.223, "mean_absolute_difference_as_percent_of_the_mean_size": 60.9, "mean_absolute_difference_in_changes_between_members_as_percent_of_their_mean_size": 11.1}}}, {"quantity": "the mean over sites of the correlation energy U, which is the second electron's level less the first's, in eV", "methods_and_checks": ["Plane-wave PAW DFT in our DFT code, in periodic amorphous cells of about 72 metal atoms that a learned potential quenched and r²SCAN relaxed. r²SCAN found the structures, and the hybrids are single points there. DD-PBE0 has 1/ε∞ of exact exchange, and HISS is a double range-separated hybrid. Each site is an O that was chosen beside its cell's widest void. \"HSE06, relaxed\" is no single point, but has each structure converged again in HSE06. At each charge DFT relaxed starting structures about the site. Where a first round of those gave a form of the wanted sort, with an even number of electrons, a learned potential proposed more. The lowest form of that sort was taken, which needn't be the lowest in the cell. Where hops were searched, it then settled, step by step, into any lower minimum that it reaches with its charge kept, either over less than 0.2 eV or, if that minimum is no hop away, by a way no higher than its lowest hop. The film wasn't annealed about it. The two added O stay bonded: as a molecule at 0, a superoxide at −1 and a peroxide at −2. Unlike other even forms, the molecule was relaxed with spin, as a triplet, and has to keep at least 1.4 of its spin of 2 on its own atoms. Two separate added O may lie lower, and so may the charge −4, as two oxide ions. The first starts lay within about 3.5 Å of the chosen O, and were followed wherever they relaxed to. No dispersion correction was added, which would lower a molecule's energy in the film. Its turning and rattling are treated as harmonic vibrations, which is crude in a wide void. A formation energy has the Fermi level at the same method's conduction edge, counts O from ½O₂ at rest, and has Kumagai and Oba's correction for a charge's images. A level (q/q′) is the Fermi level at which those charges' lowest forms tie. Unless they say otherwise, levels are counted from the same method's conduction edge in the perfect cell, with its atoms at rest, so a positive one is in the band. The valence edge is that cell's highest filled level, and a level under it means that the holes would rather be in the band. Two charges' forms may lie at different places, and what is calculated from both then includes the energy of that move. A site that has no such form, as one that traps nothing, has no value. Two sites that lead to one form count once. The methods share their sites, so they can agree on a difference that is only the sites' scatter. At 30 sites of ten such defects in three compositions, r²SCAN's search was repeated with up to twice the starts and other random shakes. Of their 55 forms, 51 kept their energy within 0.05 eV. The other four differed by 0.3 to 0.5 eV (20 to 35% of r²SCAN's mean gap), two each way, so a search can miss a lower form. In cells four times as large, relaxed again in r²SCAN at the lower cutoff and with no new search, 55 formation energies moved by 0.13 eV, and 39 levels by 0.12 (root mean squares; both about 9% of that gap). Those of charged added O, of two holes and of two trapped electrons moved by up to 0.5. At the same structures, 16 r²SCAN levels differed in VASP by 0.04 eV, and 47 formation energies by 0.08 (root mean squares; 3 and 6% of that gap). From each method's conduction edge, 27 two-electron levels of added O, and of N, F or Cl in an O's place, lay on average 0.60 eV higher in r²SCAN than in the RPA with G₀W₀'s edge, and 0.42 higher in HSE06 (20 and 14% of G₀W₀'s gap). DD-PBE0's and HISS's differed from the RPA's by 2 and 4% of it (root mean squares). No energy or level of this defect in an amorphous film was compared with a measurement, so those and their trends with composition are unchecked. We found no sound measured energy of a peroxide of In, Ga or Zn. In crystals, the enthalpies of making Li₂O₂, SrO₂ and BaO₂ from their metals' oxides and O₂ were compared with measured ones, at 298 K and with r²SCAN's harmonic modes. HSE06's were too high by 0.29 eV for each added O (a root mean square; 49% of their size), which misses our bar of 0.2 eV, DD-PBE0's by 49%, HISS's by 41% and r²SCAN's by 27%. HSE06's changes between metals were off by 17% of the measured changes, within our bar of 50%. HSE06's gap of amorphous InGaZnO₄ is 21% under measured ones, and DD-PBE0's and HISS's are 8 to 9% over."], "members": [{"member": "In:Ga:Zn = 0:2:1, cooled at 10 K/ps", "note": "Over 8 of 8 sites, with a standard error of about 0.17. Hops were searched at 8 sites, which lets a form settle lower.", "r²SCAN": 0.08, "HSE06": 0.15, "DD-PBE0": 0.14, "HISS": 0.15, "HSE06, relaxed": 0.13}, {"member": "In:Ga:Zn = 1:2:1, cooled at 10 K/ps", "note": "Over 8 of 8 sites, with a standard error of about 0.15. Hops were searched at 8 sites, which lets a form settle lower.", "r²SCAN": 0.31, "HSE06": 0.37, "DD-PBE0": 0.37, "HISS": 0.34, "HSE06, relaxed": 0.36}, {"member": "In:Ga:Zn = 3:2:1, cooled at 10 K/ps", "note": "Over 7 of 8 sites, with a standard error of about 0.17. Hops were searched at 8 sites, which lets a form settle lower.", "r²SCAN": 0.2, "HSE06": 0.27, "DD-PBE0": 0.27, "HISS": 0.33, "HSE06, relaxed": 0.27}], "agreement": {"margin": 0.24, "all methods": {"on_each_member's_sign": {"agree": 1, "disagree": 0, "too_close_to_tell": 2}, "on_each_pair's_order": {"agree": 0, "disagree": 0, "too_close_to_tell": 3}}, "HSE06 against r²SCAN": {"on_each_member's_sign": {"agree": 1, "disagree": 0, "too_close_to_tell": 2}, "on_each_pair's_order": {"agree": 0, "disagree": 0, "too_close_to_tell": 3}, "mean_difference": 0.0667, "mean_absolute_difference_as_percent_of_the_mean_size": null, "mean_absolute_difference_in_changes_between_members_as_percent_of_their_mean_size": null}, "DD-PBE0 against r²SCAN": {"on_each_member's_sign": {"agree": 1, "disagree": 0, "too_close_to_tell": 2}, "on_each_pair's_order": {"agree": 0, "disagree": 0, "too_close_to_tell": 3}, "mean_difference": 0.0633, "mean_absolute_difference_as_percent_of_the_mean_size": null, "mean_absolute_difference_in_changes_between_members_as_percent_of_their_mean_size": null}, "HISS against r²SCAN": {"on_each_member's_sign": {"agree": 1, "disagree": 0, "too_close_to_tell": 2}, "on_each_pair's_order": {"agree": 0, "disagree": 0, "too_close_to_tell": 3}, "mean_difference": 0.0767, "mean_absolute_difference_as_percent_of_the_mean_size": null, "mean_absolute_difference_in_changes_between_members_as_percent_of_their_mean_size": null}, "HSE06, relaxed against r²SCAN": {"on_each_member's_sign": {"agree": 1, "disagree": 0, "too_close_to_tell": 2}, "on_each_pair's_order": {"agree": 0, "disagree": 0, "too_close_to_tell": 3}, "mean_difference": 0.0567, "mean_absolute_difference_as_percent_of_the_mean_size": null, "mean_absolute_difference_in_changes_between_members_as_percent_of_their_mean_size": null}}}, {"quantity": "the mean over sites of the formation energy at charge 0, in eV", "methods_and_checks": ["Plane-wave PAW DFT in our DFT code, in periodic amorphous cells of about 72 metal atoms that a learned potential quenched and r²SCAN relaxed. r²SCAN found the structures, and the hybrids are single points there. DD-PBE0 has 1/ε∞ of exact exchange, and HISS is a double range-separated hybrid. Each site is an O that was chosen beside its cell's widest void. \"HSE06, relaxed\" is no single point, but has each structure converged again in HSE06. At each charge DFT relaxed starting structures about the site. Where a first round of those gave a form of the wanted sort, with an even number of electrons, a learned potential proposed more. The lowest form of that sort was taken, which needn't be the lowest in the cell. Where hops were searched, it then settled, step by step, into any lower minimum that it reaches with its charge kept, either over less than 0.2 eV or, if that minimum is no hop away, by a way no higher than its lowest hop. The film wasn't annealed about it. The two added O stay bonded: as a molecule at 0, a superoxide at −1 and a peroxide at −2. Unlike other even forms, the molecule was relaxed with spin, as a triplet, and has to keep at least 1.4 of its spin of 2 on its own atoms. Two separate added O may lie lower, and so may the charge −4, as two oxide ions. The first starts lay within about 3.5 Å of the chosen O, and were followed wherever they relaxed to. No dispersion correction was added, which would lower a molecule's energy in the film. Its turning and rattling are treated as harmonic vibrations, which is crude in a wide void. A formation energy has the Fermi level at the same method's conduction edge, counts O from ½O₂ at rest, and has Kumagai and Oba's correction for a charge's images. A level (q/q′) is the Fermi level at which those charges' lowest forms tie. Unless they say otherwise, levels are counted from the same method's conduction edge in the perfect cell, with its atoms at rest, so a positive one is in the band. The valence edge is that cell's highest filled level, and a level under it means that the holes would rather be in the band. Two charges' forms may lie at different places, and what is calculated from both then includes the energy of that move. A site that has no such form, as one that traps nothing, has no value. Two sites that lead to one form count once. The methods share their sites, so they can agree on a difference that is only the sites' scatter. At 30 sites of ten such defects in three compositions, r²SCAN's search was repeated with up to twice the starts and other random shakes. Of their 55 forms, 51 kept their energy within 0.05 eV. The other four differed by 0.3 to 0.5 eV (20 to 35% of r²SCAN's mean gap), two each way, so a search can miss a lower form. In cells four times as large, relaxed again in r²SCAN at the lower cutoff and with no new search, 55 formation energies moved by 0.13 eV, and 39 levels by 0.12 (root mean squares; both about 9% of that gap). Those of charged added O, of two holes and of two trapped electrons moved by up to 0.5. At the same structures, 16 r²SCAN levels differed in VASP by 0.04 eV, and 47 formation energies by 0.08 (root mean squares; 3 and 6% of that gap). From each method's conduction edge, 27 two-electron levels of added O, and of N, F or Cl in an O's place, lay on average 0.60 eV higher in r²SCAN than in the RPA with G₀W₀'s edge, and 0.42 higher in HSE06 (20 and 14% of G₀W₀'s gap). DD-PBE0's and HISS's differed from the RPA's by 2 and 4% of it (root mean squares). No energy or level of this defect in an amorphous film was compared with a measurement, so those and their trends with composition are unchecked. We found no sound measured energy of a peroxide of In, Ga or Zn. In crystals, the enthalpies of making Li₂O₂, SrO₂ and BaO₂ from their metals' oxides and O₂ were compared with measured ones, at 298 K and with r²SCAN's harmonic modes. HSE06's were too high by 0.29 eV for each added O (a root mean square; 49% of their size), which misses our bar of 0.2 eV, DD-PBE0's by 49%, HISS's by 41% and r²SCAN's by 27%. HSE06's changes between metals were off by 17% of the measured changes, within our bar of 50%. HSE06's gap of amorphous InGaZnO₄ is 21% under measured ones, and DD-PBE0's and HISS's are 8 to 9% over."], "members": [{"member": "In:Ga:Zn = 0:2:1, cooled at 10 K/ps", "note": "Over 8 of 8 sites, with a standard error of about 0.12. Hops were searched at 8 sites, which lets a form settle lower.", "r²SCAN": 0.31, "HSE06": 0.72, "DD-PBE0": 0.7, "HISS": 0.66, "HSE06, relaxed": 0.71}, {"member": "In:Ga:Zn = 1:2:1, cooled at 10 K/ps", "note": "Over 8 of 8 sites, with a standard error of about 0.11. Hops were searched at 8 sites, which lets a form settle lower.", "r²SCAN": 0.47, "HSE06": 0.9, "DD-PBE0": 0.87, "HISS": 0.8, "HSE06, relaxed": 0.88}, {"member": "In:Ga:Zn = 3:2:1, cooled at 10 K/ps", "note": "Over 7 of 8 sites, with a standard error of about 0.14. Hops were searched at 8 sites, which lets a form settle lower.", "r²SCAN": 0.76, "HSE06": 1.21, "DD-PBE0": 1.19, "HISS": 1.12, "HSE06, relaxed": 1.2}], "agreement": {"margin": 0.2, "all methods": {"on_each_member's_sign": {"agree": 3, "disagree": 0}, "on_each_pair's_order": {"agree": 2, "disagree": 0, "too_close_to_tell": 1}}, "HSE06 against r²SCAN": {"on_each_member's_sign": {"agree": 3, "disagree": 0}, "on_each_pair's_order": {"agree": 2, "disagree": 0, "too_close_to_tell": 1}, "mean_difference": 0.43, "mean_absolute_difference_as_percent_of_the_mean_size": 83.8, "mean_absolute_difference_in_changes_between_members_as_percent_of_their_mean_size": 8.9}, "DD-PBE0 against r²SCAN": {"on_each_member's_sign": {"agree": 3, "disagree": 0}, "on_each_pair's_order": {"agree": 2, "disagree": 0, "too_close_to_tell": 1}, "mean_difference": 0.407, "mean_absolute_difference_as_percent_of_the_mean_size": 79.2, "mean_absolute_difference_in_changes_between_members_as_percent_of_their_mean_size": 8.9}, "HISS against r²SCAN": {"on_each_member's_sign": {"agree": 3, "disagree": 0}, "on_each_pair's_order": {"agree": 2, "disagree": 0, "too_close_to_tell": 1}, "mean_difference": 0.347, "mean_absolute_difference_as_percent_of_the_mean_size": 67.5, "mean_absolute_difference_in_changes_between_members_as_percent_of_their_mean_size": 6.7}, "HSE06, relaxed against r²SCAN": {"on_each_member's_sign": {"agree": 3, "disagree": 0}, "on_each_pair's_order": {"agree": 2, "disagree": 0, "too_close_to_tell": 1}, "mean_difference": 0.417, "mean_absolute_difference_as_percent_of_the_mean_size": 81.2, "mean_absolute_difference_in_changes_between_members_as_percent_of_their_mean_size": 8.9}}}, {"quantity": "the mean over sites of the formation energy at charge −1, in eV", "methods_and_checks": ["Plane-wave PAW DFT in our DFT code, in periodic amorphous cells of about 72 metal atoms that a learned potential quenched and r²SCAN relaxed. r²SCAN found the structures, and the hybrids are single points there. DD-PBE0 has 1/ε∞ of exact exchange, and HISS is a double range-separated hybrid. Each site is an O that was chosen beside its cell's widest void. \"HSE06, relaxed\" is no single point, but has each structure converged again in HSE06. At each charge DFT relaxed starting structures about the site. Where a first round of those gave a form of the wanted sort, with an even number of electrons, a learned potential proposed more. The lowest form of that sort was taken, which needn't be the lowest in the cell. Where hops were searched, it then settled, step by step, into any lower minimum that it reaches with its charge kept, either over less than 0.2 eV or, if that minimum is no hop away, by a way no higher than its lowest hop. The film wasn't annealed about it. The two added O stay bonded: as a molecule at 0, a superoxide at −1 and a peroxide at −2. Unlike other even forms, the molecule was relaxed with spin, as a triplet, and has to keep at least 1.4 of its spin of 2 on its own atoms. Two separate added O may lie lower, and so may the charge −4, as two oxide ions. The first starts lay within about 3.5 Å of the chosen O, and were followed wherever they relaxed to. No dispersion correction was added, which would lower a molecule's energy in the film. Its turning and rattling are treated as harmonic vibrations, which is crude in a wide void. A formation energy has the Fermi level at the same method's conduction edge, counts O from ½O₂ at rest, and has Kumagai and Oba's correction for a charge's images. A level (q/q′) is the Fermi level at which those charges' lowest forms tie. Unless they say otherwise, levels are counted from the same method's conduction edge in the perfect cell, with its atoms at rest, so a positive one is in the band. The valence edge is that cell's highest filled level, and a level under it means that the holes would rather be in the band. Two charges' forms may lie at different places, and what is calculated from both then includes the energy of that move. A site that has no such form, as one that traps nothing, has no value. Two sites that lead to one form count once. The methods share their sites, so they can agree on a difference that is only the sites' scatter. At 30 sites of ten such defects in three compositions, r²SCAN's search was repeated with up to twice the starts and other random shakes. Of their 55 forms, 51 kept their energy within 0.05 eV. The other four differed by 0.3 to 0.5 eV (20 to 35% of r²SCAN's mean gap), two each way, so a search can miss a lower form. In cells four times as large, relaxed again in r²SCAN at the lower cutoff and with no new search, 55 formation energies moved by 0.13 eV, and 39 levels by 0.12 (root mean squares; both about 9% of that gap). Those of charged added O, of two holes and of two trapped electrons moved by up to 0.5. At the same structures, 16 r²SCAN levels differed in VASP by 0.04 eV, and 47 formation energies by 0.08 (root mean squares; 3 and 6% of that gap). From each method's conduction edge, 27 two-electron levels of added O, and of N, F or Cl in an O's place, lay on average 0.60 eV higher in r²SCAN than in the RPA with G₀W₀'s edge, and 0.42 higher in HSE06 (20 and 14% of G₀W₀'s gap). DD-PBE0's and HISS's differed from the RPA's by 2 and 4% of it (root mean squares). No energy or level of this defect in an amorphous film was compared with a measurement, so those and their trends with composition are unchecked. We found no sound measured energy of a peroxide of In, Ga or Zn. In crystals, the enthalpies of making Li₂O₂, SrO₂ and BaO₂ from their metals' oxides and O₂ were compared with measured ones, at 298 K and with r²SCAN's harmonic modes. HSE06's were too high by 0.29 eV for each added O (a root mean square; 49% of their size), which misses our bar of 0.2 eV, DD-PBE0's by 49%, HISS's by 41% and r²SCAN's by 27%. HSE06's changes between metals were off by 17% of the measured changes, within our bar of 50%. HSE06's gap of amorphous InGaZnO₄ is 21% under measured ones, and DD-PBE0's and HISS's are 8 to 9% over."], "members": [{"member": "In:Ga:Zn = 0:2:1, cooled at 10 K/ps", "note": "Over 8 of 8 sites, with a standard error of about 0.11. Hops were searched at 8 sites, which lets a form settle lower.", "r²SCAN": -0.41, "HSE06": -0.28, "DD-PBE0": -0.85, "HISS": -0.75, "HSE06, relaxed": -0.31}, {"member": "In:Ga:Zn = 1:2:1, cooled at 10 K/ps", "note": "Over 8 of 8 sites, with a standard error of about 0.12. Hops were searched at 8 sites, which lets a form settle lower.", "r²SCAN": -0.13, "HSE06": 0.06, "DD-PBE0": -0.42, "HISS": -0.46, "HSE06, relaxed": 0.01}, {"member": "In:Ga:Zn = 3:2:1, cooled at 10 K/ps", "note": "Over 8 of 8 sites, with a standard error of about 0.10. Hops were searched at 8 sites, which lets a form settle lower.", "r²SCAN": 0.38, "HSE06": 0.62, "DD-PBE0": 0.23, "HISS": 0.05, "HSE06, relaxed": 0.56}], "agreement": {"margin": 0.17, "all methods": {"on_each_member's_sign": {"agree": 1, "disagree": 0, "too_close_to_tell": 2}, "on_each_pair's_order": {"agree": 3, "disagree": 0}}, "HSE06 against r²SCAN": {"on_each_member's_sign": {"agree": 2, "disagree": 0, "too_close_to_tell": 1}, "on_each_pair's_order": {"agree": 3, "disagree": 0}, "mean_difference": 0.187, "mean_absolute_difference_as_percent_of_the_mean_size": 60.9, "mean_absolute_difference_in_changes_between_members_as_percent_of_their_mean_size": 13.9}, "DD-PBE0 against r²SCAN": {"on_each_member's_sign": {"agree": 2, "disagree": 0, "too_close_to_tell": 1}, "on_each_pair's_order": {"agree": 3, "disagree": 0}, "mean_difference": -0.293, "mean_absolute_difference_as_percent_of_the_mean_size": 95.7, "mean_absolute_difference_in_changes_between_members_as_percent_of_their_mean_size": 36.7}, "HISS against r²SCAN": {"on_each_member's_sign": {"agree": 1, "disagree": 0, "too_close_to_tell": 2}, "on_each_pair's_order": {"agree": 3, "disagree": 0}, "mean_difference": -0.333, "mean_absolute_difference_as_percent_of_the_mean_size": 108.7, "mean_absolute_difference_in_changes_between_members_as_percent_of_their_mean_size": 1.3}, "HSE06, relaxed against r²SCAN": {"on_each_member's_sign": {"agree": 2, "disagree": 0, "too_close_to_tell": 1}, "on_each_pair's_order": {"agree": 3, "disagree": 0}, "mean_difference": 0.14, "mean_absolute_difference_as_percent_of_the_mean_size": 45.7, "mean_absolute_difference_in_changes_between_members_as_percent_of_their_mean_size": 10.1}}}, {"quantity": "the mean over sites of the formation energy at charge −2, in eV", "methods_and_checks": ["Plane-wave PAW DFT in our DFT code, in periodic amorphous cells of about 72 metal atoms that a learned potential quenched and r²SCAN relaxed. r²SCAN found the structures, and the hybrids are single points there. DD-PBE0 has 1/ε∞ of exact exchange, and HISS is a double range-separated hybrid. Each site is an O that was chosen beside its cell's widest void. \"HSE06, relaxed\" is no single point, but has each structure converged again in HSE06. At each charge DFT relaxed starting structures about the site. Where a first round of those gave a form of the wanted sort, with an even number of electrons, a learned potential proposed more. The lowest form of that sort was taken, which needn't be the lowest in the cell. Where hops were searched, it then settled, step by step, into any lower minimum that it reaches with its charge kept, either over less than 0.2 eV or, if that minimum is no hop away, by a way no higher than its lowest hop. The film wasn't annealed about it. The two added O stay bonded: as a molecule at 0, a superoxide at −1 and a peroxide at −2. Unlike other even forms, the molecule was relaxed with spin, as a triplet, and has to keep at least 1.4 of its spin of 2 on its own atoms. Two separate added O may lie lower, and so may the charge −4, as two oxide ions. The first starts lay within about 3.5 Å of the chosen O, and were followed wherever they relaxed to. No dispersion correction was added, which would lower a molecule's energy in the film. Its turning and rattling are treated as harmonic vibrations, which is crude in a wide void. A formation energy has the Fermi level at the same method's conduction edge, counts O from ½O₂ at rest, and has Kumagai and Oba's correction for a charge's images. A level (q/q′) is the Fermi level at which those charges' lowest forms tie. Unless they say otherwise, levels are counted from the same method's conduction edge in the perfect cell, with its atoms at rest, so a positive one is in the band. The valence edge is that cell's highest filled level, and a level under it means that the holes would rather be in the band. Two charges' forms may lie at different places, and what is calculated from both then includes the energy of that move. A site that has no such form, as one that traps nothing, has no value. Two sites that lead to one form count once. The methods share their sites, so they can agree on a difference that is only the sites' scatter. At 30 sites of ten such defects in three compositions, r²SCAN's search was repeated with up to twice the starts and other random shakes. Of their 55 forms, 51 kept their energy within 0.05 eV. The other four differed by 0.3 to 0.5 eV (20 to 35% of r²SCAN's mean gap), two each way, so a search can miss a lower form. In cells four times as large, relaxed again in r²SCAN at the lower cutoff and with no new search, 55 formation energies moved by 0.13 eV, and 39 levels by 0.12 (root mean squares; both about 9% of that gap). Those of charged added O, of two holes and of two trapped electrons moved by up to 0.5. At the same structures, 16 r²SCAN levels differed in VASP by 0.04 eV, and 47 formation energies by 0.08 (root mean squares; 3 and 6% of that gap). From each method's conduction edge, 27 two-electron levels of added O, and of N, F or Cl in an O's place, lay on average 0.60 eV higher in r²SCAN than in the RPA with G₀W₀'s edge, and 0.42 higher in HSE06 (20 and 14% of G₀W₀'s gap). DD-PBE0's and HISS's differed from the RPA's by 2 and 4% of it (root mean squares). No energy or level of this defect in an amorphous film was compared with a measurement, so those and their trends with composition are unchecked. We found no sound measured energy of a peroxide of In, Ga or Zn. In crystals, the enthalpies of making Li₂O₂, SrO₂ and BaO₂ from their metals' oxides and O₂ were compared with measured ones, at 298 K and with r²SCAN's harmonic modes. HSE06's were too high by 0.29 eV for each added O (a root mean square; 49% of their size), which misses our bar of 0.2 eV, DD-PBE0's by 49%, HISS's by 41% and r²SCAN's by 27%. HSE06's changes between metals were off by 17% of the measured changes, within our bar of 50%. HSE06's gap of amorphous InGaZnO₄ is 21% under measured ones, and DD-PBE0's and HISS's are 8 to 9% over."], "members": [{"member": "In:Ga:Zn = 0:2:1, cooled at 10 K/ps", "note": "Over 8 of 8 sites, with a standard error of about 0.17. Hops were searched at 8 sites, which lets a form settle lower.", "r²SCAN": -1.04, "HSE06": -1.13, "DD-PBE0": -2.26, "HISS": -2.01, "HSE06, relaxed": -1.19}, {"member": "In:Ga:Zn = 1:2:1, cooled at 10 K/ps", "note": "Over 8 of 8 sites, with a standard error of about 0.15. Hops were searched at 8 sites, which lets a form settle lower.", "r²SCAN": -0.42, "HSE06": -0.41, "DD-PBE0": -1.34, "HISS": -1.38, "HSE06, relaxed": -0.5}, {"member": "In:Ga:Zn = 3:2:1, cooled at 10 K/ps", "note": "Over 8 of 8 sites, with a standard error of about 0.11. Hops were searched at 8 sites, which lets a form settle lower.", "r²SCAN": 0.2, "HSE06": 0.29, "DD-PBE0": -0.47, "HISS": -0.72, "HSE06, relaxed": 0.18}], "agreement": {"margin": 0.24, "all methods": {"on_each_member's_sign": {"agree": 2, "disagree": 1}, "on_each_pair's_order": {"agree": 3, "disagree": 0}}, "HSE06 against r²SCAN": {"on_each_member's_sign": {"agree": 2, "disagree": 0, "too_close_to_tell": 1}, "on_each_pair's_order": {"agree": 3, "disagree": 0}, "mean_difference": 0.00333, "mean_absolute_difference_as_percent_of_the_mean_size": 11.4, "mean_absolute_difference_in_changes_between_members_as_percent_of_their_mean_size": 14.5}, "DD-PBE0 against r²SCAN": {"on_each_member's_sign": {"agree": 2, "disagree": 0, "too_close_to_tell": 1}, "on_each_pair's_order": {"agree": 3, "disagree": 0}, "mean_difference": -0.937, "mean_absolute_difference_as_percent_of_the_mean_size": 169.3, "mean_absolute_difference_in_changes_between_members_as_percent_of_their_mean_size": 44.4}, "HISS against r²SCAN": {"on_each_member's_sign": {"agree": 2, "disagree": 0, "too_close_to_tell": 1}, "on_each_pair's_order": {"agree": 3, "disagree": 0}, "mean_difference": -0.95, "mean_absolute_difference_as_percent_of_the_mean_size": 171.7, "mean_absolute_difference_in_changes_between_members_as_percent_of_their_mean_size": 4.0}, "HSE06, relaxed against r²SCAN": {"on_each_member's_sign": {"agree": 2, "disagree": 0, "too_close_to_tell": 1}, "on_each_pair's_order": {"agree": 3, "disagree": 0}, "mean_difference": -0.0833, "mean_absolute_difference_as_percent_of_the_mean_size": 15.1, "mean_absolute_difference_in_changes_between_members_as_percent_of_their_mean_size": 10.5}}}]}